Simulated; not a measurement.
{"material": "amorphous Ge₂₈In₈Te₅₉Se₅", "family": "selector and phase-change alloys", "design": {"base": "Te", "second": "In", "second_percent": 8, "third": "Se", "third_percent": 5, "fourth": "Ge", "fourth_percent": 28}, "nominal_atomic_percent": {"Ge": 28.0, "In": 8.0, "Se": 5.0, "Te": 59.0}, "method": "One cell of this glass, which learned potentials quenched from the melt and DFT then relaxed. One cell's values scatter about the glass's. The melts were cooled under a load, which was chosen to bring six trial glasses near their measured densities. So fast a quench leaves more disorder than a real glass has, and the composition may really crystallise or unmix. VASP then calculated the cells in r²SCAN+rVV10 at one k-point, without spin. A cell counts as relaxed if no force is over 0.15 eV/Å. A learned potential proposes how the ions follow a strain or a field, and directions in which it slides are pinned. That can leave one cell's modulus a fifth too high. The moduli are Voigt's averages, an upper bound. Neighbours are counted within 0.4 Å of the sum of their covalent radii but not across four-membered rings, and their means are over the atoms. The mean bond length averages each kind of bond's median. The formation energy is from the elements' crystals and molecules, whose runs had their own cutoff and k-meshes, with no correction. The electrons' responses are plain r²SCAN's. The spectrum is of independent electrons on a finer mesh, with the empty bands raised by HSE06's shift. Tauc's line is fitted where α is 100,000 to 400,000 per cm. The index is at 1550 nm, from that spectrum alone. The index leaves out the defects' absorption, below the Tauc gap or under 0.25 eV in r²SCAN. A nearly gapless cell's index can be a fifth from the others'.", "check_against_measurements": {"summary": "Against measurements on chalcogenide films and glasses, this method's mean error, and its root-mean-square error in a change, were: density 3% low and 4% (32 cases, and 1 with no value); Young's modulus 14% low and 20% (32 cases); index 7% high and 11% (18 cases); dielectric constant κ 4% high and 24% (8 cases, and 2 with no value); Tauc gap 22% low and 29% (27 cases). Over amorphous materials of all sorts, they were 1% high and 2% for 50 bond lengths, and 1% high and 13% for 53 coordination numbers. Between like materials the Tauc gap did no better than predicting no change. There were too few cases to judge dielectric constant κ. No formation energy or thermal conductivity was compared.", "properties": {"density": {"bar": "met", "least_change_taken_as_resolved": "10%"}, "Young's modulus": {"bar": "missed, with an error in a change of 20%, against a bar of 13% and 44% for predicting no change", "least_change_taken_as_resolved": "22%"}, "refractive index": {"bar": "missed, with an error in a change of 11%, against a bar of 3.5% and 22% for predicting no change", "least_change_taken_as_resolved": "13%"}, "mean bond length": {"bar": "missed, with an error in a change of 2.7% among films, against a bar of 2% and 22% for predicting no change", "least_change_taken_as_resolved": "4%"}, "mean coordination number": {"bar": "missed, with an error in a change of 13% (15% among films), against a bar of 10% and 69% for predicting no change", "least_change_taken_as_resolved": "17%"}}, "failed": {"Tauc gap, between like materials": "an error in a change of 29%, against a bar of 9% and 24% for predicting no change"}}, "atoms_in_the_cell": {"Ge": 28, "In": 8, "Se": 5, "Te": 59}, "density_g_per_cm3": 5.37, "youngs_modulus_gpa": 22.448, "mean_coordination": 2.88, "mean_bond_length_angstrom": 2.703, "formation_energy_ev_per_atom": -0.042, "static_dielectric_constant": 26.51, "refractive_index": 4.14, "tauc_gap_ev": 0.681, "bulk_modulus_gpa": 17.797, "shear_modulus_gpa": 8.702, "electronic_dielectric_constant": 14.367, "hse06_gap_between_levels_at_gamma_ev": 0.737, "failures": [], "structure_from_the_learned_potential": {"cubic_cell_side_angstrom": 14.83, "positions_angstrom": {"Ge": [[4.744, 3.396, 6.18], [9.121, 14.712, 1.294], [3.079, 7.37, 1.212], [2.67, 10.708, 10.879], [9.029, 12.446, 5.499], [4.196, 14.748, 14.187], [1.22, 2.007, 2.181], [5.586, 7.246, 13.393], [8.466, 1.026, 6.303], [10.837, 0.783, 2.978], [6.062, 9.661, 1.405], [10.866, 6.761, 11.708], [11.217, 6.398, 8.291], [10.501, 9.925, 8.049], [14.34, 5.354, 1.309], [7.321, 4.912, 8.139], [3.31, 8.436, 10.012], [2.846, 9.711, 3.93], [7.327, 11.146, 8.498], [8.745, 2.275, 12.274], [11.791, 12.788, 13.146], [14.356, 9.109, 3.611], [3.854, 3.393, 9.849], [10.6, 3.18, 9.343], [8.355, 8.763, 0.919], [8.099, 2.673, 4.396], [1.64, 0.945, 10.927], [3.833, 3.727, 14.001]], "In": [[1.323, 1.438, 7.009], [0.017, 8.471, 11.836], [9.21, 5.271, 0.291], [10.087, 10.741, 0.535], [1.356, 5.721, 5.214], [1.361, 4.22, 13.434], [3.586, 11.572, 7.469], [0.415, 12.944, 4.417]], "Se": [[1.337, 10.503, 12.791], [3.125, 0.983, 9.031], [9.55, 12.009, 8.68], [2.359, 14.291, 12.665], [6.207, 2.659, 7.956]], "Te": [[1.152, 3.565, 10.757], [11.349, 2.046, 12.116], [11.894, 5.63, 14.211], [4.444, 9.469, 14.188], [4.752, 6.43, 11.063], [13.009, 11.217, 4.163], [3.857, 1.915, 1.065], [0.664, 14.066, 1.8], [8.933, 12.26, 2.731], [0.841, 6.848, 14.156], [13.109, 12.718, 10.864], [4.266, 8.847, 7.592], [12.656, 5.434, 10.216], [4.809, 12.11, 11.422], [13.911, 0.509, 10.547], [5.256, 5.508, 0.49], [8.514, 4.432, 10.746], [7.544, 0.182, 11.201], [10.743, 14.712, 5.503], [13.579, 4.668, 5.299], [10.364, 3.375, 3.349], [13.021, 9.885, 8.405], [5.125, 2.553, 12.133], [7.034, 0.836, 2.867], [6.006, 12.222, 1.98], [11.835, 0.321, 14.217], [14.637, 13.934, 6.91], [6.738, 14.06, 13.78], [4.987, 8.253, 3.407], [14.487, 2.65, 0.069], [3.298, 1.584, 5.02], [8.205, 7.561, 13.371], [9.902, 9.609, 5.514], [12.245, 8.447, 0.037], [5.812, 13.283, 8.231], [6.64, 10.124, 10.811], [2.062, 5.124, 2.601], [6.425, 4.679, 4.625], [8.06, 2.726, 14.733], [1.311, 9.788, 1.791], [12.171, 9.204, 12.041], [12.763, 11.71, 0.522], [12.946, 7.597, 6.708], [12.732, 7.239, 2.964], [3.265, 12.183, 4.717], [13.452, 0.791, 3.294], [9.898, 4.495, 7.013], [3.286, 12.663, 0.744], [1.132, 8.603, 5.699], [3.185, 5.168, 7.262], [9.372, 11.864, 12.902], [1.366, 12.014, 9.029], [13.955, 3.126, 7.564], [6.566, 14.148, 5.522], [7.191, 9.57, 6.375], [8.695, 6.815, 2.593], [9.338, 7.942, 9.362], [1.043, 7.231, 9.594], [9.308, 0.795, 8.78]]}}, "structure_relaxed_by_dft": {"cubic_cell_side_angstrom": 14.982, "positions_angstrom": {"Ge": [[4.765, 3.421, 6.216], [9.21, 14.68, 1.373], [3.274, 7.55, 1.259], [2.605, 10.846, 10.927], [9.182, 12.498, 5.559], [4.32, 0.001, 14.212], [1.334, 2.214, 2.104], [5.681, 7.298, 13.421], [8.548, 0.968, 6.328], [10.982, 0.724, 3.036], [6.139, 9.77, 1.232], [10.957, 6.841, 11.884], [11.207, 6.503, 8.421], [10.509, 9.916, 8.2], [14.589, 5.426, 1.334], [7.26, 4.892, 8.312], [3.372, 8.555, 10.156], [3.06, 9.641, 4.289], [7.325, 11.231, 8.619], [8.821, 2.295, 12.4], [11.934, 12.978, 13.285], [14.65, 9.16, 3.699], [3.922, 3.341, 9.898], [10.49, 3.253, 9.397], [8.472, 8.879, 0.857], [8.176, 2.598, 4.424], [1.64, 0.986, 11.088], [3.902, 3.791, 14.061]], "In": [[1.324, 1.481, 7.098], [0.039, 8.558, 12.023], [9.288, 5.362, 0.15], [10.306, 10.827, 0.571], [1.4, 5.855, 5.286], [1.426, 4.355, 13.506], [3.566, 11.82, 7.494], [0.529, 13.01, 4.552]], "Se": [[1.261, 10.713, 12.852], [3.113, 0.962, 9.153], [9.588, 12.031, 8.8], [2.34, 14.497, 12.847], [6.204, 2.61, 7.989]], "Te": [[1.208, 3.61, 10.825], [11.432, 2.065, 12.145], [12.04, 5.737, 14.362], [4.505, 9.513, 14.173], [4.876, 6.49, 11.092], [13.272, 11.286, 4.133], [3.919, 1.986, 0.992], [0.419, 14.462, 2.061], [9.068, 12.276, 2.784], [0.913, 6.969, 14.315], [13.169, 12.924, 10.941], [4.245, 9.062, 7.685], [12.645, 5.467, 10.363], [4.722, 12.291, 11.498], [14.074, 0.516, 10.65], [5.408, 5.534, 0.335], [8.399, 4.472, 10.908], [7.594, 0.136, 11.485], [10.843, 14.829, 5.564], [13.785, 4.722, 5.345], [10.426, 3.323, 3.389], [13.039, 9.911, 8.552], [5.147, 2.446, 12.238], [7.125, 0.742, 2.902], [5.865, 12.335, 1.85], [11.855, 0.379, 14.298], [14.748, 14.148, 6.959], [6.923, 14.074, 13.967], [5.235, 8.294, 3.23], [14.779, 2.637, 14.903], [3.304, 1.6, 5.096], [8.32, 7.693, 13.441], [9.886, 9.577, 5.68], [12.426, 8.536, 0.061], [5.889, 13.436, 8.291], [6.611, 10.347, 11.0], [2.185, 5.319, 2.651], [6.491, 4.591, 4.6], [8.244, 2.74, 14.878], [1.565, 9.83, 2.013], [12.297, 9.246, 12.231], [12.989, 11.883, 0.474], [13.129, 7.577, 6.89], [13.072, 7.271, 2.962], [3.326, 12.363, 4.731], [13.587, 1.22, 3.352], [9.798, 4.578, 7.119], [3.341, 12.907, 0.724], [0.875, 8.622, 5.973], [3.271, 5.236, 7.31], [9.55, 11.924, 13.053], [1.287, 12.107, 9.03], [14.236, 3.313, 7.705], [6.664, 14.186, 5.572], [7.16, 9.488, 6.609], [8.807, 6.864, 2.479], [9.331, 8.035, 9.626], [1.074, 7.343, 9.74], [9.299, 0.824, 8.8]]}}, "run_times": ["melt and quench on a learned NEP in LAMMPS, and an anneal on PET-MAD-S 1.6, 6 runs (100 atoms): 807 to 1,306 s each on 4 vCPUs (AMD EPYC, Intel Xeon).", "r²SCAN+rVV10 relaxation in VASP, 6 runs (100 atoms): 684 to 2,258 s each on 16 vCPUs (AMD EPYC, Intel Xeon).", "r²SCAN response to a field in VASP, with no result: 162 s on 16 vCPUs (AMD EPYC).", "r²SCAN+rVV10 elastic constants in VASP, 6 runs (100 atoms): 802 to 1,313 s each on 16 vCPUs (AMD EPYC, Intel Xeon).", "HSE06 levels in VASP, 4 runs (100 atoms): 210 to 289 s each on 16 vCPUs (AMD EPYC, Intel Xeon).", "r²SCAN optical spectrum in VASP, 4 runs (100 atoms): 442 to 696 s each on 16 vCPUs (AMD EPYC, Intel Xeon).", "r²SCAN response to a field in VASP, 3 runs (100 atoms): 2,412 to 5,022 s each on 16 vCPUs (AMD EPYC, Intel Xeon).", "r²SCAN+rVV10 force constants in VASP, 3 runs (100 atoms): 688 to 850 s each on 16 vCPUs (AMD EPYC, Intel Xeon)."]}